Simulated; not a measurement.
{"formula": "Ce(SeO3)2", "space_group": "P2_1/c", "property": "spin–orbit splittings at the band edges", "method": {"name": "r²SCAN with spin–orbit coupling", "program": "dft", "known_error": "In our tests on 11 semiconductors with no atom heavier than tellurium, r²SCAN's split-off energies were typically 5% under the measured ones (in Carrier and Wei, arXiv:cond-mat/0403409), while its gaps are usually too narrow, and its spin splittings have had only one test against measurement (Sakano et al., arXiv:1205.3005)."}, "notes": ["The bands, and so the gap, were made self-consistent with spin–orbit coupling, with no atom moved.", "The crystal has an inversion, which with time reversal keeps every level twofold, so no band's spins are split.", "Coordinates of k are in the reciprocal axes of the conventional cell.", "The remaining notes are on the crystal's structure and ground state.", "The gap in r²SCAN is typically 20 to 30% too narrow, by our tests."], "caution": "The crystal's structure or ground state is in some doubt; see the notes after the results.", "values": {"r²SCAN_gap_without_the_coupling_eV": 1.48, "r²SCAN_gap_with_the_coupling_eV": 1.36, "valence_top_at": "zone-boundary point k = (0.5, 0, 0)", "conduction_bottom_at": "near k = (0.17, 0, −0.25)", "valence_spin_splitting_meV": 0, "valence_spin_splitting_coefficient_α_eV_Å": 0, "conduction_spin_splitting_meV": 0, "conduction_spin_splitting_coefficient_α_eV_Å": 0}, "structure": {"cell": {"a": 7.079, "b": 10.745, "c": 8.638, "beta": 125.59}, "sites": [["Ce", "4e", 0.247, 0.0962, 0.4875], ["Se", "4e", 0.1891, 0.7154, 0.9283], ["Se", "4e", 0.2843, 0.0725, 0.0688], ["O", "4e", 0.0041, 0.6011, 0.9095], ["O", "4e", 0.0534, 0.7431, 0.1988], ["O", "4e", 0.1558, 0.0873, 0.1852], ["O", "4e", 0.3861, 0.6062, 0.9579], ["O", "4e", 0.4117, 0.2155, 0.1166], ["O", "4e", 0.4775, 0.0187, 0.7865]], "relaxed_in": "r²SCAN", "starting_structure": "a calculated one from the Materials Project"}, "ground_state": {"method": "r²SCAN", "program": "dft", "energy_above_hull_meV_per_atom": 0, "magnetic_order": "none"}, "notes_on_the_results": {"notes": ["Without the coupling, neither edge is a threefold level that lies clear of the other bands, so no split-off energy is given.", "The remaining notes are on the crystal's structure and ground state.", "Learned potentials relaxed some other structures of this formula and put them higher, and DFT didn't calculate them, so one may still be lower."]}, "run_times": {"this_property": ["r²SCAN+SOC single point with band energies (36 atoms, 20 k-points, with a search for the band edges over many further k-points): 54 s on 16 vCPUs (AMD EPYC)."]}}